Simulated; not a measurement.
{"series": "Crystals in Pm-3m with 3 Cu and 1 X in the primitive cell: Hall coefficients", "what_changes": "the element X, and at times its site or the structure's type", "about": "These values are gathered from the members' own records, and the series may have further members that aren't given here. A pair of members is compared in the methods that have both. The methods disagree on it if two put it in opposite orders, each by more than any stated margin, and it's otherwise too close to tell if one is within that margin. Signs are counted likewise. A percentage is null where the mean size is within the margin. Agreement between methods doesn't show that they're right.", "quantities": [{"quantity": "the mean weak-field Hall coefficient at 295 K, for equal mean free paths, in 1e-10 m³/C", "methods_and_checks": ["Plane-wave PAW DFT, on perfect crystals at zero pressure, some of which may really be disordered, or stable only at another pressure or temperature. The main method is r²SCAN. Every method takes the main one's 0 K lattice. The transport is semiclassical, and the scattering isn't calculated: all states are assumed to have equal paths. The mean is a third of the Hall tensor's trace, and is negative for electrons. Our Hall coefficients missed their lab check, which was fixed beforehand for equal paths. In 15 nonmagnetic compounds at room temperature, two of them silicides and none an aluminide, the main method's differed from the measured ones by a median 59%, with one sign wrong, and 5 of 14 elements' signs were wrong too. For equal times the compounds' differed by 57%, with no sign wrong. With the phonons' own scattering they differed by 39%, with no sign wrong, in the 14 that gave a value. Most of the measurements are of films or were read off figures, and three doubtful ones were left out. Other studies of three of our worst misses, which we looked for only afterwards, differ from those used by up to tenfold and lie nearer to ours, so these figures may overstate our errors up to twofold."], "members": [{"member": "PdCu3 (Pm-3m)", "r²SCAN": -0.441, "PBEsol": -0.33, "LAK": -0.558, "HSE06": -0.206, "r²SCAN with spin–orbit coupling": -0.723}, {"member": "PtCu3 (Pm-3m)", "note": "The mean Hall coefficient's sign depends on the scattering: r²SCAN's for equal paths is the opposite of that for equal times and the phonons' own scattering in r²SCAN, PBEsol and RPBE, and so may be wrong.", "r²SCAN": 0.578, "PBEsol": 0.578, "LAK": 0.552, "HSE06": 1.18, "r²SCAN with spin–orbit coupling": 0.425}, {"member": "Cu3Au (Pm-3m)", "note": "The mean Hall coefficient's sign depends on the scattering: r²SCAN's for equal paths is the opposite of that for equal times and the phonons' own scattering in r²SCAN, PBEsol and RPBE, and so may be wrong. In r²SCAN its bands' parts of the mean Hall coefficient for equal paths nearly cancel, so unequal scattering could change even its sign.", "r²SCAN": -0.019, "PBEsol": 0.014, "LAK": -0.053, "HSE06": 0.011, "r²SCAN with spin–orbit coupling": -0.082}], "agreement": {"margin": 0.05, "all methods": {"on_each_member's_sign": {"agree": 2, "disagree": 0, "too_close_to_tell": 1}, "on_each_pair's_order": {"agree": 3, "disagree": 0}}, "PBEsol against r²SCAN": {"on_each_member's_sign": {"agree": 2, "disagree": 0, "too_close_to_tell": 1}, "on_each_pair's_order": {"agree": 3, "disagree": 0}, "mean_difference": 0.048, "mean_absolute_difference_as_percent_of_the_mean_size": 13.9, "mean_absolute_difference_in_changes_between_members_as_percent_of_their_mean_size": 10.9}, "LAK against r²SCAN": {"on_each_member's_sign": {"agree": 2, "disagree": 0, "too_close_to_tell": 1}, "on_each_pair's_order": {"agree": 3, "disagree": 0}, "mean_difference": -0.059, "mean_absolute_difference_as_percent_of_the_mean_size": 17.1, "mean_absolute_difference_in_changes_between_members_as_percent_of_their_mean_size": 8.9}, "HSE06 against r²SCAN": {"on_each_member's_sign": {"agree": 2, "disagree": 0, "too_close_to_tell": 1}, "on_each_pair's_order": {"agree": 3, "disagree": 0}, "mean_difference": 0.289, "mean_absolute_difference_as_percent_of_the_mean_size": 83.5, "mean_absolute_difference_in_changes_between_members_as_percent_of_their_mean_size": 56.1}, "r²SCAN with spin–orbit coupling against r²SCAN": {"on_each_member's_sign": {"agree": 2, "disagree": 0, "too_close_to_tell": 1}, "on_each_pair's_order": {"agree": 3, "disagree": 0}, "mean_difference": -0.166, "mean_absolute_difference_as_percent_of_the_mean_size": 48.0, "mean_absolute_difference_in_changes_between_members_as_percent_of_their_mean_size": 21.5}}}, {"quantity": "the mean weak-field Hall coefficient at 295 K, for equal relaxation times, in 1e-10 m³/C", "methods_and_checks": ["Plane-wave PAW DFT, on perfect crystals at zero pressure, some of which may really be disordered, or stable only at another pressure or temperature. The main method is r²SCAN. Every method takes the main one's 0 K lattice. The transport is semiclassical, and the scattering isn't calculated: all states are assumed to have equal times. The mean is a third of the Hall tensor's trace, and is negative for electrons. Our Hall coefficients missed their lab check, which was fixed beforehand for equal paths. In 15 nonmagnetic compounds at room temperature, two of them silicides and none an aluminide, the main method's differed from the measured ones by a median 59%, with one sign wrong, and 5 of 14 elements' signs were wrong too. For equal times the compounds' differed by 57%, with no sign wrong. With the phonons' own scattering they differed by 39%, with no sign wrong, in the 14 that gave a value. Most of the measurements are of films or were read off figures, and three doubtful ones were left out. Other studies of three of our worst misses, which we looked for only afterwards, differ from those used by up to tenfold and lie nearer to ours, so these figures may overstate our errors up to twofold."], "members": [{"member": "PdCu3 (Pm-3m)", "r²SCAN": -0.821, "PBEsol": -0.817, "LAK": -0.829, "HSE06": -0.89, "r²SCAN with spin–orbit coupling": -0.91}, {"member": "PtCu3 (Pm-3m)", "note": "The mean Hall coefficient's sign depends on the scattering: r²SCAN's for equal paths is the opposite of that for equal times and the phonons' own scattering in r²SCAN, PBEsol and RPBE, and so may be wrong.", "r²SCAN": -0.475, "PBEsol": -0.466, "LAK": -0.492, "HSE06": -0.214, "r²SCAN with spin–orbit coupling": -0.364}, {"member": "Cu3Au (Pm-3m)", "note": "The mean Hall coefficient's sign depends on the scattering: r²SCAN's for equal paths is the opposite of that for equal times and the phonons' own scattering in r²SCAN, PBEsol and RPBE, and so may be wrong. In r²SCAN its bands' parts of the mean Hall coefficient for equal paths nearly cancel, so unequal scattering could change even its sign.", "r²SCAN": 0.133, "PBEsol": 0.164, "LAK": 0.068, "HSE06": 0.467, "r²SCAN with spin–orbit coupling": 0.064}], "agreement": {"margin": 0.05, "all methods": {"on_each_member's_sign": {"agree": 3, "disagree": 0}, "on_each_pair's_order": {"agree": 3, "disagree": 0}}, "PBEsol against r²SCAN": {"on_each_member's_sign": {"agree": 3, "disagree": 0}, "on_each_pair's_order": {"agree": 3, "disagree": 0}, "mean_difference": 0.0147, "mean_absolute_difference_as_percent_of_the_mean_size": 3.1, "mean_absolute_difference_in_changes_between_members_as_percent_of_their_mean_size": 2.8}, "LAK against r²SCAN": {"on_each_member's_sign": {"agree": 3, "disagree": 0}, "on_each_pair's_order": {"agree": 3, "disagree": 0}, "mean_difference": -0.03, "mean_absolute_difference_as_percent_of_the_mean_size": 6.3, "mean_absolute_difference_in_changes_between_members_as_percent_of_their_mean_size": 6.0}, "HSE06 against r²SCAN": {"on_each_member's_sign": {"agree": 3, "disagree": 0}, "on_each_pair's_order": {"agree": 3, "disagree": 0}, "mean_difference": 0.175, "mean_absolute_difference_as_percent_of_the_mean_size": 46.5, "mean_absolute_difference_in_changes_between_members_as_percent_of_their_mean_size": 42.2}, "r²SCAN with spin–orbit coupling against r²SCAN": {"on_each_member's_sign": {"agree": 3, "disagree": 0}, "on_each_pair's_order": {"agree": 3, "disagree": 0}, "mean_difference": -0.0157, "mean_absolute_difference_as_percent_of_the_mean_size": 18.8, "mean_absolute_difference_in_changes_between_members_as_percent_of_their_mean_size": 21.0}}}, {"quantity": "the mean weak-field Hall coefficient at 295 K, for the phonons' own scattering, in 1e-10 m³/C", "methods_and_checks": ["Plane-wave PAW DFT, on perfect crystals at zero pressure, some of which may really be disordered, or stable only at another pressure or temperature. The main method is r²SCAN. The linearised Boltzmann equation was solved at 295 K, at each functional's own 0 K lattice and without spin–orbit coupling, with harmonic phonons and their couplings from density-functional perturbation theory. It leaves out thermal expansion, anharmonicity, defects and all other scattering. The mean is a third of the Hall tensor's trace, and is negative for electrons. Our Hall coefficients missed their lab check, which was fixed beforehand for equal paths. In 15 nonmagnetic compounds at room temperature, two of them silicides and none an aluminide, the main method's differed from the measured ones by a median 59%, with one sign wrong, and 5 of 14 elements' signs were wrong too. For equal times the compounds' differed by 57%, with no sign wrong. With the phonons' own scattering they differed by 39%, with no sign wrong, in the 14 that gave a value. Most of the measurements are of films or were read off figures, and three doubtful ones were left out. Other studies of three of our worst misses, which we looked for only afterwards, differ from those used by up to tenfold and lie nearer to ours, so these figures may overstate our errors up to twofold."], "members": [{"member": "PdCu3 (Pm-3m)", "r²SCAN": -0.714, "PBEsol": -0.65, "RPBE": -0.822}, {"member": "PtCu3 (Pm-3m)", "r²SCAN": -0.208, "PBEsol": -0.192, "RPBE": -0.254}, {"member": "Cu3Au (Pm-3m)", "r²SCAN": 0.548, "PBEsol": 0.612, "RPBE": 0.44}], "agreement": {"margin": 0.05, "all methods": {"on_each_member's_sign": {"agree": 3, "disagree": 0}, "on_each_pair's_order": {"agree": 3, "disagree": 0}}, "PBEsol against r²SCAN": {"on_each_member's_sign": {"agree": 3, "disagree": 0}, "on_each_pair's_order": {"agree": 3, "disagree": 0}, "mean_difference": 0.048, "mean_absolute_difference_as_percent_of_the_mean_size": 9.8, "mean_absolute_difference_in_changes_between_members_as_percent_of_their_mean_size": 3.8}, "RPBE against r²SCAN": {"on_each_member's_sign": {"agree": 3, "disagree": 0}, "on_each_pair's_order": {"agree": 3, "disagree": 0}, "mean_difference": -0.0873, "mean_absolute_difference_as_percent_of_the_mean_size": 17.8, "mean_absolute_difference_in_changes_between_members_as_percent_of_their_mean_size": 4.9}}}, {"quantity": "the transverse magnetoresistance at 295 K, in 10 T and for a path of 10 nm, in %", "methods_and_checks": ["Plane-wave PAW DFT, on perfect crystals at zero pressure, some of which may really be disordered, or stable only at another pressure or temperature. The main method is r²SCAN. Every method takes the main one's 0 K lattice. The transport is semiclassical, and the scattering isn't calculated: all states are assumed to have equal paths. It's a mean over three axes at right angles, and has no lab check."], "members": [{"member": "PdCu3 (Pm-3m)", "r²SCAN": 1.6, "PBEsol": 1.5, "LAK": 1.6, "HSE06": 1.5, "r²SCAN with spin–orbit coupling": 1.1}, {"member": "PtCu3 (Pm-3m)", "r²SCAN": 0.83, "PBEsol": 0.87, "LAK": 0.84, "HSE06": 0.74, "r²SCAN with spin–orbit coupling": 0.71}, {"member": "Cu3Au (Pm-3m)", "r²SCAN": 2.4, "PBEsol": 2.4, "LAK": 2.4, "HSE06": 2.2, "r²SCAN with spin–orbit coupling": 2.1}], "agreement": {"margin": 0.01, "all methods": {"on_each_member's_sign": {"agree": 3, "disagree": 0}, "on_each_pair's_order": {"agree": 3, "disagree": 0}}, "PBEsol against r²SCAN": {"on_each_member's_sign": {"agree": 3, "disagree": 0}, "on_each_pair's_order": {"agree": 3, "disagree": 0}, "mean_difference": -0.02, "mean_absolute_difference_as_percent_of_the_mean_size": 2.9, "mean_absolute_difference_in_changes_between_members_as_percent_of_their_mean_size": 8.9}, "LAK against r²SCAN": {"on_each_member's_sign": {"agree": 3, "disagree": 0}, "on_each_pair's_order": {"agree": 3, "disagree": 0}, "mean_difference": 0.00333, "mean_absolute_difference_as_percent_of_the_mean_size": 0.2, "mean_absolute_difference_in_changes_between_members_as_percent_of_their_mean_size": 0.6}, "HSE06 against r²SCAN": {"on_each_member's_sign": {"agree": 3, "disagree": 0}, "on_each_pair's_order": {"agree": 3, "disagree": 0}, "mean_difference": -0.13, "mean_absolute_difference_as_percent_of_the_mean_size": 8.1, "mean_absolute_difference_in_changes_between_members_as_percent_of_their_mean_size": 7.0}, "r²SCAN with spin–orbit coupling against r²SCAN": {"on_each_member's_sign": {"agree": 3, "disagree": 0}, "on_each_pair's_order": {"agree": 3, "disagree": 0}, "mean_difference": -0.307, "mean_absolute_difference_as_percent_of_the_mean_size": 19.0, "mean_absolute_difference_in_changes_between_members_as_percent_of_their_mean_size": 24.2}}}]}